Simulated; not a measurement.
{"formula": "SrAg4", "space_group": "I4/mmm", "property": "relaxed structure and formation energy", "method": {"name": "r²SCAN", "program": "dft", "known_error": "On alloys and other crystals with few anions or none in our tests, it missed measured formation enthalpies by 0.05 eV per atom and volumes by 1.5% on average. Its competing phases and elements may have used any of our builds. Put on one zero, their energies agreed within 0.13 meV per atom in nine of ten, but about one magnetic run in fifty ended in another state."}, "notes": ["A learned potential took the relaxation's first steps, and DFT finished it. No distortion of lower symmetry was looked for, except any that an order of spins or orbitals brings, so the crystal may be unstable against one.", "The hull is built from a list of measured and predicted phases of these elements, in the same method. Most of those were relaxed by a learned potential and then loosely by DFT, which in a few left the potential's cell as it was.", "In our tests the cohesive energies of 22 transition metals missed by 0.4 eV per atom on average, and a compound carries its elements' errors in proportion.", "The states at the Fermi level are averaged over about 0.1 eV.", "A label such as Ag1 counts that element's sites, in the structure's order.", "The formation energy is relative to fcc Sr (ferromagnetic in r²SCAN, unlike the real metal; the moments lower that metal by about 8 meV per Sr atom) and fcc Ag.", "Our list of phases has no other structure of this formula, so none was compared."], "values": {"formation_energy_eV_per_atom": -0.132, "energy_above_hull_meV_per_atom": 70, "cohesive_energy_eV_per_atom": 2.79, "band_gap_eV": 0.0, "states_at_fermi_level_per_eV_per_atom": 0.39, "unenhanced_sommerfeld_coefficient_mJ_per_K2_per_mol_of_atoms": 0.91, "density_g_per_cm3": 7.46, "volume_Å3_per_atom": 23.11, "magnetic_order": "none", "dimensions_of_bonding": 3, "is_polar": false, "nearest_neighbours_Å": {"Ag–Ag": 2.7, "Sr–Ag": 3.33}, "neighbours": {"Sr": "16 Ag (8 at 3.33 and 8 at 3.78 Å)", "Ag1": "8 Ag (4 at 2.78 and 4 at 3.05 Å) and 4 Sr at 3.78 Å", "Ag2": "5 Ag (1 at 2.70 and 4 at 2.78 Å) and 4 Sr at 3.33 Å"}, "lowest_mixture_of_other_formulas": [{"formula": "SrAg5", "space_group": "P6/mmm", "share_of_atoms": 0.8, "formation_energy_eV_per_atom": -0.181, "structure_is_from": "the Materials Project"}, {"formula": "SrAg2", "space_group": "Imma", "share_of_atoms": 0.2, "formation_energy_eV_per_atom": -0.287, "structure_is_from": "the Materials Project"}], "energy_above_that_mixture_meV_per_atom": 70}, "structure": {"cell": {"a": 4.311, "c": 12.436}, "sites": [["Sr", "2a", 0, 0, 0], ["Ag", "4d", 0, 0.5, 0.25], ["Ag", "4e", 0, 0, 0.3914]], "relaxed_in": "r²SCAN", "before_relaxation": {"source": "a calculated one from the Alexandria database", "space_group": "I4/mmm", "cell": {"a": 4.435, "c": 12.247}, "sites": [["Sr", "2a", 0, 0, 0], ["Ag", "4d", 0, 0.5, 0.25], ["Ag", "4e", 0, 0, 0.3898]]}}, "notes_on_the_results": {"notes": ["No lower state came from starting with parallel spins."]}, "run_times": {"relaxation_and_ground_state": ["The learned potential PET-MAD, first guess at the structure, which DFT may not use (5 atoms): 14 s on 4 vCPUs (AMD EPYC).", "r²SCAN single point, 5 runs (5 atoms): from 8 s (256 k-points, light settings) to 16 s (800 k-points) on 4 vCPUs (Intel Xeon), summing to 58 s.", "r²SCAN relaxation (5 atoms, 400 k-points, 5 steps): 20 s on 4 vCPUs (Intel Xeon).", "r²SCAN single point with band energies (5 atoms, 400 k-points, bands at 184 k-points): 30 s on 4 vCPUs (Intel Xeon).", "Together these used 8.1 vCPU-minutes."]}}